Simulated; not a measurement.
{"formula": "Sc2Cl3", "space_group": "C2/m", "property": "effective masses", "method": {"name": "r²SCAN+rVV10 without spin–orbit coupling or phonons, as the bare bands' conductivity masses, averaged over each edge's carriers at 300 K", "program": "The DFT code and BoltzTraP2 26.3.1", "known_error": "We have no test on bands as narrow as its holes', whose masses depend strongly on the functional, and whose real carriers often hop as small polarons, while in our tests the electrons' masses of 12 semiconductors were 8% off HSE06's."}, "notes": ["A carrier's mass is the harmonic mean over directions.", "The distance to the next band is the least at one k-point, among the states within 0.1 eV of the edge.", "Coordinates of k are in the reciprocal axes of the conventional cell."], "caution": "The crystal's structure or ground state is in some doubt; see the notes after the results.", "values": {"electron_mass_mₑ": 2.9, "electron_masses_by_direction_mₑ": {"along b": 1.6, "at 15° from c": 3.8, "at 15° from the normal to the bc plane": 6.3}, "electron_density_of_states_mass_mₑ": 4.2, "effective_density_of_conduction_states_at_300_K_per_cm3": 2.1e+20, "conduction_bottom_at": "near k = (0.08, 0.45, −0.5)", "distance_to_the_next_conduction_band_eV": 0.03, "hole_mass_mₑ": 3.8, "hole_masses_by_direction_mₑ": {"at 21° from [101]": 2.1, "along b": 3.8, "at 8° from [10−1]": 24}, "hole_density_of_states_mass_mₑ": 4.1, "effective_density_of_valence_states_at_300_K_per_cm3": 2.1e+20, "valence_top_at": "Γ", "distance_to_the_next_valence_band_eV": 0.21}, "structure": {"cell": {"a": 15.351, "b": 3.521, "c": 9.253, "beta": 108.4}, "sites": [["Sc", "4i", 0.0837, 0, 0.2594], ["Sc", "4i", 0.413, 0, 0.0393], ["Cl", "4i", 0.0806, 0, 0.7507], ["Cl", "4i", 0.2036, 0, 0.1265], ["Cl", "4i", 0.359, 0, 0.5419]], "relaxed_in": "r²SCAN+rVV10", "starting_structure": "a calculated one from the Open Quantum Materials Database"}, "ground_state": {"method": "r²SCAN+rVV10", "program": "dft", "energy_above_hull_meV_per_atom": 0, "magnetic_order": "none"}, "notes_on_the_results": {"notes": ["The remaining notes are on the crystal's structure and ground state.", "At its size, the gap in r²SCAN+rVV10 is typically 20 to 40% too narrow, by our tests, and can be under half the real one."]}, "run_times": {"this_property": ["r²SCAN+rVV10 single point with band energies, 5 runs (10 atoms, 108 k-points): from 7 s (bands at 32 k-points) to 22 s (bands at 320 k-points) on 16 vCPUs (Intel Xeon), summing to 79 s.", "r²SCAN+rVV10 single point with band energies (10 atoms, 108 k-points, bands at 1 k-point): 18 s on 4 vCPUs (Intel Xeon).", "BoltzTraP2, band interpolation and Boltzmann transport (10 atoms, 6 bands, 348 irreducible k-points): 6 s on 4 vCPUs (AMD EPYC).", "Together these used 23 vCPU-minutes."]}}